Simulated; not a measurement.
{"formula": "YPdGa3", "space_group": "I-4m2", "property": "relaxed structure and formation energy", "method": {"name": "r²SCAN", "program": "dft", "known_error": "On alloys and other crystals with few anions or none in our tests, it missed measured formation enthalpies by 0.05 eV per atom and volumes by 1.5% on average. Its competing phases and elements may have used any of our builds. Put on one zero, their energies agreed within 0.13 meV per atom in nine of ten, but about one magnetic run in fifty ended in another state."}, "notes": ["A learned potential took the relaxation's first steps, and DFT finished it. No distortion of lower symmetry was looked for, except any that an order of spins or orbitals brings, so the crystal may be unstable against one.", "The hull is built from a list of measured and predicted phases of these elements, in the same method. Most of those were relaxed by a learned potential and then loosely by DFT, which in a few left the potential's cell as it was.", "In our tests the cohesive energies of 22 transition metals missed by 0.4 eV per atom on average, and a compound carries its elements' errors in proportion.", "The states at the Fermi level are averaged over about 0.1 eV.", "A label such as Ga1 counts that element's sites, in the structure's order.", "The formation energy is relative to hcp Y (ferromagnetic in r²SCAN, unlike the real metal; the moments lower that metal by about 40 meV per Y atom), fcc Pd (ferromagnetic in r²SCAN, unlike the real metal; the moments lower that metal by about 10 meV per Pd atom) and α-Ga."], "structure": {"cell": {"a": 4.106, "c": 10.779}, "sites": [["Y", "2a", 0, 0, 0], ["Pd", "2c", 0, 0.5, 0.25], ["Ga", "2d", 0, 0.5, 0.75], ["Ga", "4e", 0, 0, 0.3878]], "relaxed_in": "r²SCAN", "before_relaxation": {"source": "a guess, made by putting other elements into another crystal's structure, and relaxing or resizing it with learned potentials", "space_group": "I-4m2", "cell": {"a": 4.096, "c": 10.745}, "sites": [["Y", "2a", 0, 0, 0], ["Pd", "2c", 0, 0.5, 0.25], ["Ga", "2d", 0, 0.5, 0.75], ["Ga", "4e", 0, 0, 0.3875]]}}, "values": {"formation_energy_eV_per_atom": -0.719, "energy_above_hull_meV_per_atom": 23, "cohesive_energy_eV_per_atom": 4.07, "band_gap_eV": 0.0, "states_at_fermi_level_per_eV_per_atom": 0.36, "unenhanced_sommerfeld_coefficient_mJ_per_K2_per_mol_of_atoms": 0.84, "density_g_per_cm3": 7.39, "volume_Å3_per_atom": 18.17, "magnetic_order": "none", "dimensions_of_bonding": 3, "is_polar": false, "nearest_neighbours_Å": {"Ga–Ga": 2.42, "Pd–Ga": 2.53, "Y–Ga": 3.15}, "neighbours": {"Y": "12 Ga (8 at 3.15 and 4 at 3.39 Å) and 4 Pd at 3.39 Å", "Pd": "8 Ga (4 at 2.53 and 4 at 2.90 Å) and 4 Y at 3.39 Å [distorted cuboctahedron]", "Ga1": "4 Ga at 2.53 Å, 4 Pd at 2.90 Å and 4 Y at 3.39 Å [distorted cuboctahedron]", "Ga2": "3 Ga (1 at 2.42 and 2 at 2.53 Å), 2 Pd at 2.53 Å and 4 Y at 3.15 Å"}, "lowest_mixture_of_other_formulas": [{"formula": "Y6Pd5Ga17", "space_group": "C2/m", "share_of_atoms": 0.933, "formation_energy_eV_per_atom": -0.747, "structure_is_from": "the Materials Project"}, {"formula": "PdGa", "space_group": "P2_13", "share_of_atoms": 0.067, "formation_energy_eV_per_atom": -0.656, "structure_is_from": "the Materials Project"}], "energy_above_that_mixture_meV_per_atom": 23}, "notes_on_the_results": {"notes": ["Another structure of this formula, one built by analogy in space group Cmcm, lies 19 meV per atom below the crystal. That structure has a formation energy of −0.738 eV per atom and 18.4 Å³ per atom, and is listed with 10 atoms in its primitive cell. On its own mesh of k-points, that structure's gap is zero in r²SCAN.", "The relaxed crystal is itself among the listed phases, one built by analogy with a form of SmPdGa₃.", "No lower state came from starting with parallel or opposed spins."]}, "run_times": {"relaxation_and_ground_state": ["The learned potential PET-MAD, first guess at the structure, which DFT may not use (5 atoms): 13 s on 4 vCPUs (AMD EPYC).", "r²SCAN single point, 10 runs: from 10 s (5 atoms, 400 k-points, light settings) to 46 s (10 atoms, 200 k-points, spin-polarised, light settings) on 4 vCPUs (Intel Xeon), summing to 3.4 min.", "r²SCAN single point (10 atoms, 288 k-points, spin-polarised, light settings): 25 s on 16 vCPUs (Intel Xeon).", "r²SCAN relaxation (5 atoms, 400 k-points, 5 steps): 21 s on 4 vCPUs (Intel Xeon).", "r²SCAN single point with band energies (5 atoms, 512 k-points, bands at 210 k-points): 32 s on 4 vCPUs (Intel Xeon).", "Together these used 25 vCPU-minutes."]}}